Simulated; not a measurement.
{"material": "P-3m1 TiTe₂(0001) on Fm-3m ScAs(100)", "family": "joints between two conductors", "design": {"substrate": "ScAs", "film": "TiTe2", "fit": 1}, "method": "One abrupt interface between two stoichiometric slabs in vacuum, at 0 K, with the film strained to the substrate. Indices are on the axes of each space group's standard setting. Each crystal was relaxed beforehand in r²SCAN+rVV10 in VASP. The learned potential PET-MAD ranked its faces and endings, and with D3 chose the arrangement, and but for magnetic metals and some other magnets set the film's thinning and inner displacements and each slab's far face, which DFT holds as they are. r²SCAN+rVV10 in our DFT code (PAW, 480 eV, dipole correction) relaxed up to 6 Å on each side of the interface, and the same atoms of each slab alone, for up to three pairs of endings. The values are those of the pair with the highest work of separation less the cost of its two cuts, which is the potential's less what the bare slabs gain in DFT.", "check_against_measurements": {"summary": "The works were compared with published values for 30 pairs. The 6 pairs of solid elements, whose values rest on estimated surface energies, were 0.27 J/m² off (root mean square), but the 24 of a metal on a carbide, nitride or boride, mostly measured as liquid drops and then raised by 28% (the median by which the solid metals' calculated surface energies exceed their liquids' measured surface tensions), were 1.3 J/m² too high on average, and their differences hardly beat predicting none (1.15 against 1.26 J/m²). The work functions of 41 faces, nearly all of elements, were 0.31 eV off, and 0.11 eV too low on average. Works between other compounds, and the distance, are unchecked. About a fifth of the library was added after this comparison: most of its magnets, ordered alloys and semimetals, every crystal of over 24 atoms, and those with Pr, Nd or a noble gas.", "properties": {"work of separation": {"bar": "missed, with an error in a change of 1.18 J/m², against a bar of 0.45 and 1.44 for predicting no change", "least_change_taken_as_resolved": "1.45 J/m²"}, "contact potential": {"bar": "missed, with an error in a change of 0.41 eV, against a bar of 0.30 and 0.82 for predicting no change", "least_change_taken_as_resolved": "0.45 eV"}}}, "warnings": ["Nothing tests how far the two crystals would react in time, or whether this interface could be grown. Other faces, endings or oxygen contents can give very different values."], "caution": "Some of these results are doubtful; see the notes after them.", "substrate": {"formula": "ScAs", "space_group": "Fm-3m", "lattice_lengths_A": [5.47, 5.47, 5.47], "face": "(100)", "cells_in_the_ending": 1, "outer_planes_before_relaxing": "ScAs, ScAs at 2.7 Å", "on_the_relaxed_bare_face": "each element's outermost atom lies at a depth of 0.0 Å for As and 0.2 Å for Sc", "bare_work_function_eV": 4.34}, "film": {"formula": "TiTe2", "space_group": "P-3m1", "lattice_lengths_A": [3.782, 3.782, 6.66], "face": "(0001)", "cells_in_the_ending": 1, "outer_planes_before_relaxing": "Te, Ti at 1.7 Å", "on_the_relaxed_bare_face": "each element's outermost atom lies at a depth of 0.0 Å for Te and 1.7 Å for Ti", "note": "The lattice lengths are the unstrained crystal's, and the bare levels the strained film's.", "bare_work_function_eV": 5.03}, "fit": "6 cells of TiTe₂(0001) on 5 of ScAs(100), with [11-20] along [011], in 74.8 Å² and 86 atoms; the film is strained by +2.3% and −1.6% in the plane and −0.1% along its normal", "values": {"work_of_separation_J_per_m2": 0.45, "shortest_distance_across_A": 3.16, "contact_potential_eV": 0.69}, "standard_errors": {}, "definitions": {"work_of_separation_J_per_m2": "The energy to part the interface into two relaxed slabs, with the film still strained.", "shortest_distance_across_A": "The shortest distance between an atom of the substrate and one of the film.", "contact_potential_eV": "The film's work function less the substrate's, on the bare faces that join."}, "search": ["the learned potential PET-MAD, with D3's dispersion, relaxed 32 placings, and has a work of separation of 0.61 J/m² for this one", "ScAs ends, before relaxing and in one cell of its face, in ScAs, ScAs at 2.7 Å", "TiTe₂ ends, before relaxing and in one cell of its face, in Te, Ti at 1.7 Å"], "other_endings": [], "bonding": "shortest distance across 3.16 Å (Te–Sc, the film's atom first); contacts within 1.17 times their covalent radii and 0.7 Å of both atoms' shortest: Te–Sc 5.3 per nm² at 3.16–3.52 Å", "structure": {"cell_A": [[3.868, 0.0, 0.0], [0.0, 19.34, 0.0], [0.0, 0.0, 38.4]], "symbols": "Sc As Sc As Sc As Sc As Sc As Sc As Sc As Sc As Sc As Sc As Sc As Sc As Sc As Sc As Sc As Sc As Sc As Sc As Sc As Sc As Sc As Sc As Sc As Sc As Sc As Te Ti Te Te Ti Te Te Ti Te Te Ti Te Te Ti Te Te Ti Te Te Ti Te Te Ti Te Te Ti Te Te Ti Te Te Ti Te Te Ti Te", "substrate_atoms": 50, "positions_from_the_learned_potential_A": [[3.87, 0.0, 7.33], [1.94, 1.94, 7.15], [1.93, 1.94, 9.95], [3.87, 0.0, 9.97], [0.0, 0.0, 12.69], [1.93, 1.93, 12.69], [1.93, 1.93, 15.43], [0.0, 19.34, 15.42], [0.03, 19.3, 18.13], [1.91, 1.9, 18.15], [3.87, 3.87, 7.33], [1.94, 5.8, 7.15], [1.93, 5.8, 9.95], [3.87, 3.87, 9.97], [-0.0, 3.87, 12.69], [1.93, 5.8, 12.69], [1.93, 5.8, 15.44], [3.86, 3.87, 15.44], [3.85, 3.84, 18.15], [1.95, 5.8, 18.19], [3.87, 7.74, 7.33], [1.94, 9.67, 7.15], [1.93, 9.67, 9.95], [3.87, 7.74, 9.97], [-0.0, 7.74, 12.69], [1.93, 9.67, 12.69], [1.93, 9.67, 15.43], [3.86, 7.73, 15.44], [3.84, 7.76, 18.15], [1.91, 9.69, 18.16], [3.87, 11.61, 7.33], [1.94, 13.54, 7.15], [1.93, 13.54, 9.95], [3.87, 11.61, 9.97], [-0.0, 11.6, 12.69], [1.93, 13.54, 12.69], [1.94, 13.54, 15.41], [0.0, 11.6, 15.42], [0.03, 11.63, 18.13], [1.96, 13.55, 18.12], [3.87, 15.48, 7.33], [1.94, 17.41, 7.15], [1.93, 17.41, 9.95], [3.87, 15.47, 9.97], [-0.0, 15.47, 12.69], [1.93, 17.41, 12.69], [1.94, 17.4, 15.41], [0.0, 15.47, 15.4], [3.85, 15.46, 18.11], [1.94, 17.38, 18.12], [3.03, 13.41, 31.25], [1.09, 14.46, 29.55], [1.1, 12.3, 27.85], [3.02, 13.34, 24.53], [1.11, 14.35, 22.83], [1.03, 12.12, 21.18], [1.1, 10.19, 31.25], [3.03, 11.23, 29.55], [3.03, 9.08, 27.85], [1.08, 10.16, 24.69], [2.98, 11.08, 22.92], [3.08, 8.84, 21.34], [3.03, 6.97, 31.25], [1.09, 8.01, 29.55], [1.1, 5.85, 27.85], [3.05, 6.92, 24.87], [1.14, 7.91, 23.15], [1.08, 5.73, 21.53], [1.1, 3.74, 31.25], [3.03, 4.79, 29.55], [3.03, 2.63, 27.85], [1.1, 3.61, 24.86], [3.02, 4.73, 23.23], [3.06, 2.67, 21.38], [3.03, 0.52, 31.25], [1.09, 1.56, 29.55], [1.1, 18.75, 27.85], [3.02, 0.39, 24.65], [1.1, 1.55, 23.04], [1.03, 18.8, 21.21], [1.1, 16.64, 31.25], [3.03, 17.68, 29.55], [3.03, 15.52, 27.85], [1.07, 16.53, 24.52], [2.98, 17.64, 22.86], [3.06, 15.46, 21.13]], "relaxed_positions_A": [[3.87, 0.0, 7.33], [1.94, 1.94, 7.15], [1.93, 1.94, 9.95], [3.87, 0.0, 9.97], [0.0, 0.0, 12.69], [1.93, 1.93, 12.69], [1.93, 1.93, 15.43], [0.0, 19.34, 15.41], [0.04, 19.31, 18.11], [1.92, 1.9, 18.17], [3.87, 3.87, 7.33], [1.94, 5.8, 7.15], [1.93, 5.8, 9.95], [3.87, 3.87, 9.97], [0.0, 3.87, 12.69], [1.93, 5.8, 12.69], [1.93, 5.8, 15.43], [3.87, 3.87, 15.42], [3.85, 3.84, 18.11], [1.94, 5.8, 18.21], [3.87, 7.74, 7.33], [1.94, 9.67, 7.15], [1.93, 9.67, 9.95], [3.87, 7.74, 9.97], [0.0, 7.74, 12.69], [1.93, 9.67, 12.69], [1.93, 9.67, 15.43], [3.87, 7.74, 15.42], [3.84, 7.76, 18.12], [1.92, 9.7, 18.17], [3.87, 11.61, 7.33], [1.94, 13.54, 7.15], [1.93, 13.54, 9.95], [3.87, 11.61, 9.97], [0.0, 11.6, 12.69], [1.93, 13.54, 12.69], [1.94, 13.54, 15.41], [0.0, 11.6, 15.41], [0.04, 11.63, 18.11], [1.95, 13.55, 18.14], [3.87, 15.48, 7.33], [1.94, 17.41, 7.15], [1.93, 17.41, 9.95], [3.87, 15.47, 9.97], [0.0, 15.47, 12.69], [1.93, 17.41, 12.69], [1.94, 17.4, 15.41], [0.0, 15.47, 15.39], [3.85, 15.47, 18.1], [1.95, 17.38, 18.14], [3.02, 13.42, 31.35], [1.09, 14.47, 29.65], [1.09, 12.31, 27.95], [3.02, 13.35, 24.53], [1.09, 14.35, 22.84], [1.03, 12.1, 21.21], [1.09, 10.2, 31.35], [3.02, 11.24, 29.65], [3.02, 9.09, 27.95], [1.07, 10.17, 24.71], [2.98, 11.08, 22.95], [3.06, 8.83, 21.39], [3.02, 6.98, 31.35], [1.09, 8.02, 29.65], [1.09, 5.86, 27.95], [3.04, 6.93, 24.9], [1.13, 7.9, 23.18], [1.09, 5.72, 21.57], [1.09, 3.75, 31.35], [3.02, 4.8, 29.65], [3.02, 2.64, 27.95], [1.1, 3.62, 24.89], [3.02, 4.74, 23.27], [3.06, 2.67, 21.43], [3.02, 0.53, 31.35], [1.09, 1.57, 29.65], [1.09, 18.76, 27.95], [3.02, 0.4, 24.68], [1.09, 1.56, 23.09], [1.02, 18.8, 21.24], [1.09, 16.65, 31.35], [3.02, 17.69, 29.65], [3.02, 15.53, 27.95], [1.07, 16.54, 24.52], [2.99, 17.65, 22.89], [3.06, 15.46, 21.16]], "largest_force_eV_per_A": 0.011}, "notes_on_the_results": {"warnings": ["ScAs has few states at its Fermi level, which its faces, strain or doping can therefore move, and it's calculated without spin–orbit coupling."]}, "run_times": ["structure search with the learned potential PET-MAD and D3 (86 atoms): 73 s on 16 vCPUs (AMD EPYC).", "r²SCAN+rVV10 relaxation of a slab in our DFT code, 3 runs (36 to 86 atoms): 53 to 253 s each on 16 vCPUs (AMD EPYC).", "r²SCAN+rVV10 single point of a slab in our DFT code (86 atoms): 197 s on 60 vCPUs (Intel Xeon).", "r²SCAN+rVV10 single point of a slab in our DFT code, 2 runs (36 to 50 atoms): 80 to 115 s each on 16 vCPUs (AMD EPYC)."]}